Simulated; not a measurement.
{"formula": "La2NiRuO6", "space_group": "P2_1/c", "property": "surface energy and band edges", "of": {"face": "(1 0 -1)", "termination": "2 O, with O at 0.68 Å beneath it as cut"}, "method": {"name": "r²SCAN on a slab, with HSE06 for the band edges that are marked so", "program": "dft", "known_error": "Magnets with a gap are untested, and on ten faces of other crystals ionisation energies were on average 0.8 eV too low in r²SCAN and 0.4 eV off in HSE06, and up to 1.7 and 1.1 too low."}, "notes": ["Those differ slightly, which adds to the error of any difference between the runs, and can by itself fail a check.", "The slab was started in the crystal's magnetic order, and no other was tried at the face.", "The moments are sizes, for each element's outermost atoms, however deep those lie. Each is within a sphere whose radius is about 0.4 of its atom's shortest bond, so a change in that bond at the face changes the value by that alone.", "The cut breaks 13.7 La–O (2.39 to 2.67 Å), 4.6 Ni–O (2.06 Å) and 4.6 Ru–O (2.00 Å) bonds per nm², besides 4.6 La–O (3.23 Å) contacts, for the two new faces together.", "The slab's atoms weren't shaken in DFT, so any distortion that orders the orbitals at the face may have been missed. In our tests with a U on six faces whose ions have a choice of orbitals, shaking lowered two surface energies, by 12 and 23%.", "The slab is bare and stoichiometric. A learned potential (PET-OMat) chose its cut and starting positions, from which r²SCAN relaxed it, with its middle held. A reconstruction may have been missed.", "The remaining notes are on the crystal's structure and ground state.", "r²SCAN can choose the wrong magnetic order, or give one to a crystal that really has none."], "caution": "Some of these results are doubtful; see the notes after them.", "values": {"surface_energy_J_per_m2": 1.37, "ionisation_energy_eV": 4.23, "electron_affinity_eV": 4.0, "ionisation_energy_hse06_eV": 5.13, "electron_affinity_hse06_eV": 3.48, "gap_at_face_eV": 0.22, "tensile_surface_stress_averaged_over_directions_N_per_m": 2.0, "outer_atoms_move_out_from_slab_middle_A": {"O": -0.21}, "moment_within_spheres_of_topmost_atoms_μB": {"Ni": 1.48, "Ru": 0.98}, "their_moment_within_spheres_in_the_crystal_μB": {"Ni": 1.57, "Ru": 1.07}}, "structure": {"cell": {"a": 5.589, "b": 5.574, "c": 9.643, "beta": 125.31}, "sites": [["La", "4e", 0.2592, 0.0515, 0.7509], ["Ni", "2a", 0, 0, 0], ["Ru", "2d", 0.5, 0, 0.5], ["O", "4e", 0.1685, 0.0069, 0.2526], ["O", "4e", 0.2488, 0.7002, 0.041], ["O", "4e", 0.3428, 0.2109, 0.0477]], "relaxed_in": "r²SCAN", "starting_structure": "a measured one from the Crystallography Open Database", "slab": {"atoms": 60, "thickness_A": 16.8, "surface_cell": {"a": 5.57, "b": 7.87, "gamma": 90.0}}}, "ground_state": {"method": "r²SCAN", "program": "dft", "energy_above_hull_meV_per_atom": 0, "magnetic_order": "ferrimagnetic"}, "notes_on_the_results": {"notes": ["In r²SCAN+U (U = 2.4 eV on Ni) the crystal has a gap of 0.26 eV. Here it's relaxed and cut without the U, which our slabs keep only for closed shells, or for magnets with a clear gap. The slab's d or f electrons may still have settled in other orbitals than the crystal's, which isn't checked directly.", "The remaining notes are on the crystal's structure and ground state.", "Against the structure on which the magnetic orders were first compared, the lowest one's relaxation strains the crystal by up to 1.1% and shifts atoms by up to 0.08 Å.", "Without a U, the gap in r²SCAN of a compound with moments on an open d shell can be several times too narrow.", "The ground state leaves out spin–orbit coupling, which is strong on Ru, and can change or remove the moments, and with them the order and any gap."]}, "run_times": {"this_property": ["The learned potential PET-OMat, first guess at the structure, which DFT may not use (20 atoms): 7 s on 4 vCPUs (AMD EPYC).", "The learned potential PET-OMat, screening and relaxations of candidate slabs, 3 runs (at most 96 atoms): from 84 s (1 face) to 4.0 min (14 faces) on 16 vCPUs, summing to 7.2 min.", "r²SCAN relaxation in a fixed cell, 8 runs (spin-polarised, cell with vacuum): from 1.9 min (40 atoms, 12 k-points, 9 steps) to 4.3 min (120 atoms, 6 k-points, 7 steps) on 16 vCPUs (AMD EPYC), summing to 25 min.", "r²SCAN single point, 17 runs (spin-polarised): from 28 s (40 atoms, 9 k-points, cell with vacuum) to 6.8 min (60 atoms, 36 k-points, cell with vacuum) on 16 vCPUs (AMD EPYC), summing to 42 min.", "r²SCAN single point with band energies, 5 runs (spin-polarised): from 12 s (20 atoms, 72 k-points, bands at 1 k-point) to 9.6 min (120 atoms, 12 k-points, bands at 17 k-points, cell with vacuum) on 16 vCPUs (AMD EPYC), summing to 29 min.", "r²SCAN single point with band energies (20 atoms, 36 k-points, bands at 1 k-point, spin-polarised): 23 s on 4 vCPUs (AMD EPYC).", "HSE06 single point with band energies (20 atoms, 36 k-points, bands at 2 k-points, spin-polarised): 2.1 min on 16 vCPUs (AMD EPYC).", "HSE06 single point, unfinished, 2 runs (80 atoms, 6 k-points, spin-polarised, cell with vacuum): 5.0 h each on 32 vCPUs (AMD EPYC).", "r²SCAN single point (60 atoms, 100 k-points, spin-polarised, cell with vacuum): 2.1 h on 16 vCPUs (AMD EPYC).", "HSE06 single point, 2 runs (40 atoms, 9 k-points, spin-polarised, cell with vacuum): 44 to 84 min each on 16 vCPUs (AMD EPYC).", "Together these used 416 vCPU-hours.", "These runs were for 4 cuts of its faces together."]}}